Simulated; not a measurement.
{"formula": "KLiTe", "space_group": "P4/nmm", "property": "Seebeck coefficient against doping and temperature", "of": {"carriers": "electrons"}, "method": {"name": "Boltzmann equation at a constant relaxation time, on HSE06's bands with spin–orbit coupling, as our own script fitted them to its levels and r²SCAN's", "program": "The DFT code and BoltzTraP2 26.3.1", "known_error": "In our only tests with gaps over 1 eV in r²SCAN, on three oxides and TiCoSb, whose gaps reach 2.2 eV, it fell short of all 14 measured coefficients, typically by a third."}, "notes": ["BoltzTraP2 interpolated the bands from 72 k-points that symmetry leaves distinct, and misses further points near the edges by about 1 meV.", "Each mass is that of one parabolic band with as many electrons and the same conductivity or Seebeck coefficient.", "The values without an axis are for grains of all orientations side by side.", "While one sign of carrier conducts, the coefficient depends on how the relaxation time changes with energy, and not on its length. The second set of values has scattering in proportion to the density of states, which in doped crystals missed measurements by more, nearly always falling short, and sometimes had the wrong sign.", "Doping only moves the Fermi level in the static crystal's bands, which is crude at 10²¹ per cm³. Phonon drag and polarons are left out, and whether the crystal can be so doped or so heated isn't calculated.", "The remaining notes are on the crystal's structure and ground state.", "The gap in r²SCAN+rVV10 is typically 20 to 30% too narrow, by our tests.", "With spin–orbit coupling a gap in r²SCAN+rVV10 is usually too narrow, so it needn't be nearer the real one than the gap without."], "caution": "Some of these results are doubtful; see the notes after them.", "structure": {"origin_choice": 2, "cell": {"a": 4.806, "c": 7.647}, "sites": [["K", "2c", 0.25, 0.25, 0.3355], ["Li", "2a", 0.75, 0.25, 0], ["Te", "2c", 0.25, 0.25, 0.7999]], "relaxed_in": "r²SCAN+rVV10", "starting_structure": "a measured one from the Crystallography Open Database"}, "values": {"net_doping_per_cm3": [1e+18, 1e+19, 1e+20, 1e+21], "seebeck_coefficient_microvolt_per_K": {"300 K": [-319, -139, -40, null], "600 K": [-410, -220, -77, null], "900 K": [-468, -275, -117, null]}, "seebeck_coefficient_with_scattering_by_density_of_states_microvolt_per_K": {"300 K": [-271, -99, -21, null], "600 K": [-356, -169, -39, null], "900 K": [-408, -216, -57, null]}, "seebeck_coefficient_by_axis_microvolt_per_K": {"a": {"300 K": [-318, -138, -38, null], "600 K": [-408, -217, -73, null], "900 K": [-466, -272, -115, null]}, "c": {"300 K": [-320, -140, -43, null], "600 K": [-413, -223, -82, null], "900 K": [-473, -279, -120, null]}}, "conductivity_over_relaxation_time_1e18_per_ohm_m_s": {"300 K": [0.11, 1.0, 8.9, null], "600 K": [0.1, 0.99, 8.7, null], "900 K": [0.094, 0.93, 8.1, null]}, "conductivity_over_relaxation_time_by_axis_1e18_per_ohm_m_s": {"a": {"300 K": [0.098, 0.96, 7.8, null], "600 K": [0.092, 0.9, 7.6, null], "900 K": [0.085, 0.83, 7.1, null]}, "c": {"300 K": [0.12, 1.2, 11, null], "600 K": [0.12, 1.2, 11, null], "900 K": [0.11, 1.1, 10, null]}}, "fermi_level_above_the_conduction_band_bottom_eV": {"300 K": [-0.03, 0.05, 0.27, null], "600 K": [-0.12, 0.02, 0.26, null], "900 K": [-0.23, -0.04, 0.24, null]}, "conductivity_mass_in_electron_masses": {"300 K": [0.26, 0.27, 0.32, null], "600 K": [0.28, 0.28, 0.33, null], "900 K": [0.3, 0.3, 0.35, null]}, "seebeck_mass_in_electron_masses": {"300 K": [0.26, 0.25, 0.29, null], "600 K": [0.26, 0.26, 0.29, null], "900 K": [0.27, 0.28, 0.31, null]}, "highest_power_factor_over_relaxation_time_1e10_W_per_m_K2_s": {"300 K": 2.0, "600 K": 6.1, "900 K": 21}, "doping_at_that_power_factor_per_cm3": {"300 K": 1e+19, "600 K": 3e+20, "900 K": 4e+20}, "seebeck_coefficient_at_that_power_factor_microvolt_per_K": {"300 K": -136, "600 K": -53, "900 K": -93}, "with_a_coefficient_of_at_least_100_microvolt_per_K": {"highest_power_factor_over_relaxation_time_1e10_W_per_m_K2_s": {"600 K": 5.7, "900 K": 12}, "doping_at_that_power_factor_per_cm3": {"600 K": 4e+19, "900 K": 2e+20}, "seebeck_coefficient_at_that_power_factor_microvolt_per_K": {"600 K": -128, "900 K": -100}}, "gap_of_these_bands_eV": 3.1}, "ground_state": {"method": "r²SCAN+rVV10", "program": "dft", "energy_above_hull_meV_per_atom": 0, "magnetic_order": "none"}, "notes_on_the_results": {"notes": ["The bands are r²SCAN's, corrected by a fit to HSE06's own levels at 58 k-points. Near the edges the fit misses a point that is left out of it by about 8 meV, on average.", "The bands have a gap of 3.10 eV, against a gap of 2.94 eV in r²SCAN with spin–orbit coupling.", "Within 0.3 eV of their bottom, the conduction bands have minima at Γ (one valley).", "A null Seebeck coefficient at one doping is where the Fermi level would lie over 0.5 eV beyond the gap, which wasn't calculated.", "The highest power factor is sought among the dopings of 10¹⁷ to 10²¹ per cm³ that give the coefficient the carriers' own sign, and leave the Fermi level within 0.5 eV of the gap. At 600 and 900 K it is still rising at one of those limits. At 600 and 900 K its coefficient is under 100 μV/K in size, so the carriers' own conduction of heat would leave a poor thermoelectric.", "The remaining notes are on the crystal's structure and ground state.", "Learned potentials relaxed some other structures of this formula and put them higher, and DFT didn't calculate them, so one may still be lower."]}, "run_times": {"this_property": ["r²SCAN single point, 2 runs (6 atoms): 5 s (75 k-points) and 6 s (216 k-points) on 4 vCPUs (Intel Xeon).", "r²SCAN single point with band energies, 2 runs (6 atoms, 75 k-points): 5 s (bands at 11 k-points) and 7 s (bands at 58 k-points) on 4 vCPUs (Intel Xeon).", "r²SCAN+SOC single point with band energies, 2 runs (6 atoms, 75 k-points): 7 s (bands at 32 k-points) and 8 s (bands at 43 k-points) on 16 vCPUs (AMD EPYC).", "r²SCAN+SOC single point with band energies, 2 runs (6 atoms, 75 k-points): 13 s (bands at 21 k-points) and 17 s (bands at 10 k-points) on 4 vCPUs.", "Gaussian-process model of a hybrid's correction to the bands, 3 runs: 1 to 2 s each on 4 vCPUs (Intel Xeon), summing to 4 s.", "HSE06+SOC single point with band energies, 2 runs (6 atoms, 32 k-points, light settings): 57 s (bands at 20 k-points) and 59 s (bands at 28 k-points) on 16 vCPUs (AMD EPYC).", "BoltzTraP2, band interpolation and Boltzmann transport (6 atoms, 8 bands, 72 irreducible k-points): 5 s on 4 vCPUs (Intel Xeon).", "BoltzTraP2, band interpolation and search for valleys (6 atoms, 8 bands, 72 irreducible k-points): 3 s on 4 vCPUs (Intel Xeon).", "Together these used 39 vCPU-minutes."]}}